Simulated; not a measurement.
{"title": "HCl breaking the Si–Si back bond of (*Si)₃Si(OH), on Si(111), with one OH on each top Si atom", "sort": "cleavage of a back bond", "process": "chemical etching, by neutral molecules or atoms in a vacuum, with no ions, light or solvent", "equation": "(*Si)₃Si(OH) + HCl(g) → (*Si)₂SiCl(OH) + *SiH", "notation": "A star marks an atom that is bound to the rest of the solid, a dot a dangling bond, and (g) one molecule or atom in the gas.", "surface": "Si(111), with one OH on each top Si atom.", "molecules": ["HCl, hydrogen chloride"], "series": [{"series": "A molecule breaks one of a surface atom's bonds (the proton's relay: none; the surface: Si(111), with one OH on each top Si atom; the site: 1; the bond: to *Si (a back bond); the atom's end groups: (OH); the atom's bonds to the solid: 3)", "what_changes": "the etchant", "here": "HCl"}, {"series": "A molecule breaks one of a surface atom's bonds (the etchant: HCl; the proton's relay: none; the atom's end groups: (OH); the atom's bonds to the solid: 3; the kind of bond: one to the solid)", "what_changes": "the surface and its site, and where an atom has unlike bonds the one that breaks", "here": "Si(111), with one OH on each top Si atom; site 1; (*Si)₃Si(OH); bond to *Si (a back bond)"}], "method": {"slab": "The slab was cut from the bulk crystal, with 3 bilayers and an H-capped back. The lowest bilayer and its H are held. The best arrangements from annealing with the learned potential PET-MAD-S were at most 0.01 eV lower in DFT. For this record DFT relaxed all but the 27 held atoms of the slab's 81 (Si₅₄H₁₈O₉), in a periodic cell of 11.53 by 11.53 Å at 120° (1.15 nm²) that is 27.5 Å high. The cell's sides and the held atoms' places were set beforehand, with our DFT code, another plane-wave PAW code.", "dft": "Plane-wave PAW DFT in VASP 6.6.1, with a cutoff of 500 eV, a 2×2 mesh of k-points shifted from Γ by 0.5 and 0.5 of a step, Gaussian smearing of 0.01 eV and a dipole correction. Each gas is one molecule in a box, at the same cutoff. The PAW datasets are VASP's Cl_h, H_GW, O_GW_new and Si, whose projectors are applied in real space on slabs. Structures were converged on r²SCAN+rVV10's own forces, to 0.03 eV/Å unless a doubt says otherwise, by our optimiser, in which a learned potential only chooses the next point. Each energy is then a single point from a fresh start, with its total moment held at a whole number. Where a closed shell on a slab had orbitals that polarise easily, or a narrow gap, a start with opposed moments was tried too, and a triplet if that won, if the gap was narrow or, in r²SCAN+rVV10, if one atom had filled and empty levels close together. A molecule with a small gap was tried at other total moments. Other methods began from r²SCAN+rVV10's moments, and on a slab kept an open shell's total. The lowest state is given, and that search can miss a lower one. The values in HSE06-D3(BJ), rev-vdW-DF2 and RPBE are such single points on r²SCAN+rVV10's structures, and not those methods' own minima or saddles. RPBE has no dispersion term, so can put a state that dispersion binds, as it does a large adsorbed molecule, far too high. Short launches in RPBE start each run, seed its spins, and print the charges of r²SCAN+rVV10's orbitals, which they then hold still. Their energies and forces, of which VASP can warn, aren't used. HSE06's exact exchange is on VASP's coarser grid (PRECFOCK = Fast), which by an estimate puts about 1% of such cases off by 0.02 to 0.05 eV, or over 10% of a small value.", "search": "Paths were searched with the potential PET-MAD (PET-MAD-S 1.6, learned from r²SCAN without spin), with D3(BJ) added. From 3 choices of reacting atoms it relaxed 168 poses with the bonds half made, tried to climb from 18 of them to saddles, and drove the bonds from 16 other starts, and found 9 paths, repeats included. 5 of the lowest paths were then tried in DFT. The record gives one that runs downhill from the gas if there is one, and otherwise the lowest, preferring those without side reactions. Each saddle has a negative curvature in DFT, and was followed down on both sides. A lower path, or another reaction altogether, may exist. Any barrier between the gas and the path's start wasn't searched for in DFT. Beside those counts, a second search from 30 new starts, with another learned potential, offered DFT two further paths. The lowest product was also sought by a second search, from new starts. Adsorbed forms were then sought again, by 113 relaxations on PET-MAD, this time also keeping those in which a proton passes to a base. DFT relaxed 2 of the new forms.", "clusters": "A value “on a cluster” is the slab's in HSE06-D3(BJ), plus the named method's less HSE06-D3(BJ)'s on H17ClO2Si7, which is cut from each structure around the reacting atoms, with H on its 14 cut bonds. A gas is its own cluster. Those runs are PySCF's, all-electron and scalar-relativistic (X2C), with density fitting and no counterpoise correction. The functionals are in x2c-TZVPPall with added diffuse functions, and the VV10 and rVV10 terms are evaluated on densities that were converged without them. CCSD(T) is on restricted Hartree–Fock orbitals in x2c-TZVPPall, with a frozen core, and without the empty natural orbitals that MP2 and HSE06 hardly fill. MP2 adds those orbitals and the step to x2c-QZVPPall with diffuse functions, without extrapolating. Whatever the cluster leaves out, such as most of a molecule's binding by dispersion, stays the hybrid's. As a test of the cut, the change from r²SCAN+rVV10 to HSE06-D3(BJ) in the reaction energy differs by 0.06 eV between cluster and slab, or 30% of that value. In six steps of deposition, ωB97M-V's values on a cluster lay a mean 0.07 eV (6%) from its values on the whole slab in our DFT code, mostly binding more, and 0.19 eV (25%) for one adsorption.", "zero_point_terms": "They are harmonic, from the vibrations of 11 atoms at and around the reacting bonds, with all the others held. DFT's are from central differences of 0.03 Å, which soften the turning of an X–H, so that a free H₂'s or HF's reads up to about 200i cm⁻¹. "}, "known_errors": ["Where 17 saddles from the same search were set against experiments, mostly for small molecules on silicon and metals, r²SCAN+rVV10's energy from the gas was off by 0.38 eV on average (70% of their mean size), and too low in 16. Against seven measured activation energies of eliminations from silanes, halodisilanes and germanes in the gas, r²SCAN+rVV10 with zero-point terms was off by 0.18 eV on average (8%), and missed our mark on the changes between like reactions (0.28 eV off, or about 100% of their mean size). On those molecules ωB97M-V (7%) and CCSD(T) (5%) met our marks. The highest step of one atom's removal didn't predict the measured activation energies of eight whole etches of Si and SiO₂, and missed our mark. Three of those, all by halogens or their atoms, had a stage for which no path to a stable product was found, and the other five were off by 0.8 eV on average (about 80%). These checks, and any counts of repeated searches, are from calculations in our DFT code, another code. The quickest 26 of 28 steps that were searched afresh in both codes had the same sort of outcome, though in one a search found only a part of the path. Their r²SCAN+rVV10 barriers and other energies differed by a mean 0.018 eV (under 2%), and by at most 0.05 eV but for two reaction energies (0.13 and 0.28 eV), whose searches probably found different products. The other 2 weren't compared.", "In a random 44 steps with a whole barrier, a harder search from another seed moved that by a mean 0.04 eV (3%), and lowered no highest saddle by over 0.05 eV, but in two it found only a barrier 0.3 or 0.5 eV (5 or 48%) higher. Of eight with a partial or stray path, it lowered one by 1.05 eV (75% of those barriers' mean). Of 11 with no barrier, it gave a saddle in one. ", "Energies are electronic ones, extrapolated to no smearing, with no zero-point, thermal or entropy terms and no spin–orbit coupling. They hold for this slab and coverage, and the slab's size wasn't varied for this case.", "A lower adsorbed form may still lie nearby. "], "doubts": ["The full, ordered layer is an idealised ending.", "Some of these results are doubtful; see the notes after them."], "reacting_bonds": {"mechanism_searched": "The reacting Si atom gains Cl, and the Si atom from which it parts gains H.", "site_and_mechanism": "directly", "bonds_to_form": ["Si46–Cl82", "Si37–H83"], "bonds_to_break": ["Cl82–H83", "Si46–Si37"]}, "outcome": "Two saddles were found on the path.", "values": [{"quantity": "barrier, for a later part of the step", "definition": "The energy of saddle 1 less that of the path's start. It's the path's largest rise from a minimum to a later saddle.", "eV": {"r²SCAN+rVV10": 1.44, "CCSD(T) on a cluster": 1.68, "HSE06-D3(BJ)": 1.62, "rev-vdW-DF2": 1.39, "RPBE": 1.64, "ωB97M-V on a cluster": 1.71}, "agreement": "The slab's 3 methods with dispersion span 0.23 eV, or 16% of r²SCAN+rVV10's value.", "zero_point_term_to_add_eV": {"r²SCAN+rVV10": -0.09}}, {"quantity": "saddle's energy from the gas, for a later part of the step", "definition": "The energy of saddle 1 less that of the reactants apart. It's negative where the saddle lies below the gas's level.", "eV": {"r²SCAN+rVV10": 0.87, "CCSD(T) on a cluster": 1.36, "HSE06-D3(BJ)": 1.09, "rev-vdW-DF2": 0.83, "RPBE": 1.6, "ωB97M-V on a cluster": 1.33}, "agreement": "The slab's 3 methods with dispersion agree on the sign, and span 0.26 eV, or 30% of r²SCAN+rVV10's value. RPBE, without dispersion, has the same sign as r²SCAN+rVV10.", "zero_point_term_to_add_eV": {"r²SCAN+rVV10": -0.06}}, {"quantity": "reverse barrier, for a part of the step", "definition": "The energy of saddle 1 less that of the path's end. It's the largest such rise on the way back from the path's end.", "eV": {"r²SCAN+rVV10": 1.07, "CCSD(T) on a cluster": 1.43, "HSE06-D3(BJ)": 1.18, "rev-vdW-DF2": 0.98, "RPBE": 0.95, "ωB97M-V on a cluster": 1.53}, "agreement": "The slab's 3 methods with dispersion span 0.20 eV, or 19% of r²SCAN+rVV10's value.", "zero_point_term_to_add_eV": {"r²SCAN+rVV10": -0.12}}, {"quantity": "adsorption energy", "definition": "The energy of the path's start less that of the reactants apart. It's negative where the gas binds, and includes a proton's move to a base. Only places near the reacting sites were searched.", "eV": {"r²SCAN+rVV10": -0.57, "CCSD(T) on a cluster": -0.31, "HSE06-D3(BJ)": -0.53, "rev-vdW-DF2": -0.56, "RPBE": -0.03, "ωB97M-V on a cluster": -0.38}, "agreement": "The slab's 3 methods with dispersion agree on the sign, and span 0.04 eV, or 7% of r²SCAN+rVV10's value.", "zero_point_term_to_add_eV": {"r²SCAN+rVV10": 0.03}}, {"quantity": "reaction energy", "definition": "The energy of the path's end less that of the reactants apart. It's negative where the step releases energy. The product is the minimum in which this path ends, and may not be the lowest.", "eV": {"r²SCAN+rVV10": -0.2, "CCSD(T) on a cluster": -0.07, "HSE06-D3(BJ)": -0.09, "rev-vdW-DF2": -0.15, "RPBE": 0.65, "ωB97M-V on a cluster": -0.2}, "agreement": "The slab's 3 methods with dispersion agree on the sign, and span 0.11 eV, or 55% of r²SCAN+rVV10's value. RPBE, without dispersion, has the opposite sign to r²SCAN+rVV10.", "zero_point_term_to_add_eV": {"r²SCAN+rVV10": 0.06}}, {"quantity": "reaction energy to the lowest product found", "definition": "The same equation's energy, to the lowest product of a separate search over sites and conformers, which a learned potential proposed and DFT relaxed. No path to that product was calculated. This case's series take this value. Its route or site: directly. In it Si37 is bonded to H83, Si31, Si50 and Si49; Si46 is bonded to O64, Cl82, Si45 and Si43; Cl82 is bonded to Si46; H83 is bonded to Si37.", "eV": {"r²SCAN+rVV10": -0.42, "HSE06-D3(BJ)": -0.32, "rev-vdW-DF2": -0.37, "RPBE": 0.47}, "agreement": "The slab's 3 methods with dispersion agree on the sign, and span 0.10 eV, or 24% of r²SCAN+rVV10's value. RPBE, without dispersion, has the opposite sign to r²SCAN+rVV10."}], "rate_constants": {"about": "log₁₀ of rates in s⁻¹ over one saddle at one site, by harmonic transition-state theory. Each takes its method's energies, and r²SCAN+rVV10's quantum vibrations of the atoms that the zero-point terms cover, with those under 50 cm⁻¹ raised to that. The spread is that of the methods with dispersion. It isn't the whole error, since tunnelling, other paths, anharmonic motion and the other atoms' entropy are left out. None is given where a barrier is too low for the theory, or from a molecule that the method binds by under 3kT. They haven't been checked against measurements, and aren't rates of growth or etching.", "tables": [{"of": "From the gas over saddle 1. It's for a free site and an ideal gas at 1 Torr, and holds while adsorbed molecules mostly desorb again. None is given where they would mostly fill the site. That saddle is only a later part's, and an earlier one may lie higher.", "rates": [{"celsius": 25, "log10_per_second": {"r²SCAN+rVV10": -11.3, "CCSD(T) on a cluster": -19.6, "HSE06-D3(BJ)": -15.1, "rev-vdW-DF2": -10.7, "RPBE": -23.7, "ωB97M-V on a cluster": -19.0}, "spread_in_decades": 8.9}, {"celsius": 250, "log10_per_second": {"r²SCAN+rVV10": -5.4, "CCSD(T) on a cluster": -10.2, "HSE06-D3(BJ)": -7.6, "rev-vdW-DF2": -5.1, "RPBE": -12.5, "ωB97M-V on a cluster": -9.8}, "spread_in_decades": 5.1}, {"celsius": 600, "log10_per_second": {"r²SCAN+rVV10": -2.1, "CCSD(T) on a cluster": -5.0, "HSE06-D3(BJ)": -3.4, "rev-vdW-DF2": -1.9, "RPBE": -6.4, "ωB97M-V on a cluster": -4.8}, "spread_in_decades": 3.1}]}, {"of": "From the path's start over saddle 1. That saddle is only a later part's, and an earlier one may lie higher.", "rates": [{"celsius": 25, "log10_per_second": {"r²SCAN+rVV10": -10.2, "CCSD(T) on a cluster": -14.2, "HSE06-D3(BJ)": -13.3, "rev-vdW-DF2": -9.4, "RPBE": null, "ωB97M-V on a cluster": -14.8}, "spread_in_decades": 5.4}, {"celsius": 250, "log10_per_second": {"r²SCAN+rVV10": -0.1, "CCSD(T) on a cluster": -2.4, "HSE06-D3(BJ)": -1.9, "rev-vdW-DF2": 0.3, "RPBE": null, "ωB97M-V on a cluster": -2.7}, "spread_in_decades": 3.0}, {"celsius": 600, "log10_per_second": {"r²SCAN+rVV10": 5.3, "CCSD(T) on a cluster": 3.9, "HSE06-D3(BJ)": 4.2, "rev-vdW-DF2": 5.5, "RPBE": null, "ωB97M-V on a cluster": 3.7}, "spread_in_decades": 1.8}]}, {"of": "Backwards from the path's end over saddle 1. That saddle is only a later part's, and an earlier one may lie higher.", "rates": [{"celsius": 25, "log10_per_second": {"r²SCAN+rVV10": -3.3, "CCSD(T) on a cluster": -9.5, "HSE06-D3(BJ)": -5.2, "rev-vdW-DF2": -1.9, "RPBE": -1.3, "ωB97M-V on a cluster": -11.1}, "spread_in_decades": 9.2}, {"celsius": 250, "log10_per_second": {"r²SCAN+rVV10": 3.8, "CCSD(T) on a cluster": 0.3, "HSE06-D3(BJ)": 2.7, "rev-vdW-DF2": 4.6, "RPBE": 4.9, "ωB97M-V on a cluster": -0.6}, "spread_in_decades": 5.2}, {"celsius": 600, "log10_per_second": {"r²SCAN+rVV10": 7.6, "CCSD(T) on a cluster": 5.5, "HSE06-D3(BJ)": 7.0, "rev-vdW-DF2": 8.1, "RPBE": 8.3, "ωB97M-V on a cluster": 5.0}, "spread_in_decades": 3.1}]}]}, "states": {"about": "All of these are r²SCAN+rVV10's, unless a key names another method. An atom's number is its place in the cell, and a bonded neighbour is any atom within about 1.3 times the sum of the covalent radii, which at a saddle can be a mere contact. Energies count from the surface before the step, with any arriving gas far away. An imaginary wavenumber is from DFT's curvature along a direction that the optimiser's model gave, so its size is roughly a lower limit. Stiff vibrations are the harmonic ones above 1300 cm⁻¹, of the atoms around the reacting bonds alone. A slab's gap and edges are those of the whole thin slab at its k-points, surface states and underside included, so they aren't the material's own. Those points omit Γ, so they can overstate even the slab's gap, and serve only to compare states. Where a molecule has no bound empty level, its LUMO is a state of its box. The dipole is the whole cell's, and is positive where its positive end is on top. Bader's charges are left out where their basins were doubtful, and on a slab with covalent bonds between like atoms, where their signs can mislead. Hirshfeld's are on another scale, and are usually several times smaller. ", "in_order": [{"state": "the surface before the step", "is": "a minimum", "lengths_Å": {"Si46–Si37": 2.35}, "stiff_vibrations_per_cm": [3772], "bonded_neighbours_Å": {"Si37": "Si50 2.34, Si31 2.35, Si46 2.35, Si49 2.35", "Si46": "O64 1.67, Si45 2.34, Si37 2.35, Si43 2.35"}, "hirshfeld_charges_e": {"Si37": -0.02, "Si46": 0.15}, "gap_eV": {"r²SCAN+rVV10": 1.3, "HSE06-D3(BJ)": 1.74}, "band_edges_from_the_vacuum_eV": {"r²SCAN+rVV10": {"highest_filled": -4.56, "lowest_empty": -3.26}, "HSE06-D3(BJ)": {"highest_filled": -4.91, "lowest_empty": -3.17}}, "dipole_e_Å": 0.24}, {"state": "the arriving gas", "is": "a molecule of HCl", "lengths_Å": {"Cl82–H83": 1.28}, "stiff_vibrations_per_cm": [2979], "bonded_neighbours_Å": {"Cl82": "H83 1.28", "H83": "Cl82 1.28"}, "hirshfeld_charges_e": {"Cl82": -0.11, "H83": 0.11}, "homo_lumo_gap_eV": {"r²SCAN+rVV10": 7.79, "HSE06-D3(BJ)": 8.3}}, {"state": "the path's start", "is": "a minimum", "energy_eV": -0.57, "lengths_Å": {"Si46–Cl82": 4.14, "Si37–H83": 3.49, "Cl82–H83": 1.56, "Si46–Si37": 2.36}, "stiff_vibrations_per_cm": [3481], "bonded_neighbours_Å": {"Si37": "Si50 2.36, Si46 2.36, Si49 2.36, Si31 2.39", "Si46": "O64 1.65, Si45 2.35, Si43 2.36, Si37 2.36", "Cl82": "H83 1.56", "H83": "O72 1.19, Cl82 1.56"}, "hirshfeld_charges_e": {"Si37": -0.02, "Si46": 0.16, "Cl82": -0.19, "H83": 0.08}, "gap_eV": {"r²SCAN+rVV10": 1.31, "HSE06-D3(BJ)": 1.74}, "dipole_e_Å": -0.18, "other_bonds_since_the_reactants": "O72–H83 formed"}, {"state": "saddle 1", "is": "a saddle", "energy_eV": 0.87, "lengths_Å": {"Si46–Cl82": 3.2, "Si37–H83": 1.83, "Cl82–H83": 1.76, "Si46–Si37": 2.55}, "angles_deg": {"H83–Cl82–Si46": 33, "Si37–Si46–Cl82": 75, "Cl82–H83–Si37": 157, "Si46–Si37–H83": 50}, "imaginary_wavenumber_per_cm": 741, "stiff_vibrations_per_cm": [3546], "bonded_neighbours_Å": {"Si37": "H83 1.83, Si50 2.36, Si49 2.41, Si31 2.47, Si46 2.55", "Si46": "O64 1.66, Si43 2.32, Si45 2.36, Si37 2.55", "Cl82": "none", "H83": "Si37 1.83"}, "hirshfeld_charges_e": {"Si37": 0.03, "Si46": 0.18, "Cl82": -0.1, "H83": 0.0}, "gap_eV": {"r²SCAN+rVV10": 1.31, "HSE06-D3(BJ)": 1.75}, "dipole_e_Å": -0.22}, {"state": "intermediate 1", "is": "a minimum", "energy_eV": 0.27, "lengths_Å": {"Si46–Cl82": 3.67, "Si37–H83": 1.59, "Cl82–H83": 3.51, "Si46–Si37": 3.15}, "other_bonds_since_the_reactants": "Si46–H83 formed"}, {"state": "saddle 2", "is": "a saddle", "energy_eV": 0.46, "lengths_Å": {"Si46–Cl82": 2.66, "Si37–H83": 1.59, "Cl82–H83": 2.75, "Si46–Si37": 3.21}, "angles_deg": {"H83–Cl82–Si46": 36, "Si37–Si46–Cl82": 76, "Cl82–H83–Si37": 110, "Si46–Si37–H83": 10}, "stiff_vibrations_per_cm": [1786, 3599], "bonded_neighbours_Å": {"Si37": "H83 1.59, Si50 2.33, Si49 2.34, Si31 2.38", "Si46": "H83 1.66, O64 1.67, Si45 2.33, Si43 2.36, Cl82 2.66", "Cl82": "Si46 2.66", "H83": "Si37 1.59, Si46 1.66"}, "hirshfeld_charges_e": {"Si37": 0.09, "Si46": 0.25, "Cl82": -0.18, "H83": -0.08}, "gap_eV": {"r²SCAN+rVV10": 1.19, "HSE06-D3(BJ)": 1.64}, "dipole_e_Å": -0.23}, {"state": "the path's end", "is": "a minimum", "energy_eV": -0.2, "lengths_Å": {"Si46–Cl82": 2.11, "Si37–H83": 1.5, "Cl82–H83": 2.7, "Si46–Si37": 3.38}, "stiff_vibrations_per_cm": [2042, 3751], "bonded_neighbours_Å": {"Si37": "H83 1.50, Si31 2.33, Si50 2.34, Si49 2.35", "Si46": "O64 1.72, Cl82 2.11, Si45 2.37, Si43 2.37", "Cl82": "Si46 2.11", "H83": "Si37 1.50"}, "hirshfeld_charges_e": {"Si37": 0.04, "Si46": 0.23, "Cl82": -0.06, "H83": -0.1}, "gap_eV": {"r²SCAN+rVV10": 1.37, "HSE06-D3(BJ)": 1.8}, "dipole_e_Å": 0.1}]}, "structures": {"about": "Positions in Å of the reacting groups and the atoms that hold them, with the vacuum along +z. The minima and saddles are r²SCAN+rVV10's. The slab is periodic in its plane, so two bonded atoms may be printed a cell apart.", "the path's start": "Si31 5.77 5.55 11.48; Si37 5.78 5.54 13.87; Si43 1.94 5.53 13.78; Si45 3.83 2.20 13.80; Si46 3.84 4.40 14.61; Si49 7.71 4.36 14.58; Si50 5.81 7.83 14.44; O64 3.79 4.24 16.25; O72 5.94 8.10 16.16; Cl82 5.91 5.94 17.86; H83 5.96 7.20 16.94", "saddle 1": "Si31 5.75 5.50 11.54; Si37 5.84 5.52 14.01; Si43 1.91 5.63 13.64; Si45 3.83 2.18 13.82; Si46 3.63 4.39 14.60; Si49 7.89 4.42 14.58; Si50 5.78 7.80 14.65; O64 3.02 4.53 16.14; O72 5.86 7.86 16.30; Cl82 5.63 3.65 16.98; H83 5.41 4.43 15.42", "saddle 2": "Si31 5.77 5.55 11.45; Si37 6.00 5.67 13.82; Si43 1.86 5.52 13.78; Si45 3.85 2.11 13.82; Si46 3.40 4.12 14.90; Si49 7.79 4.38 14.61; Si50 5.83 7.86 14.59; O64 2.56 4.08 16.34; O72 5.89 7.85 16.24; Cl82 5.28 3.59 16.71; H83 4.67 5.13 14.51", "the path's end": "Si31 5.83 5.59 11.36; Si37 5.83 5.57 13.69; Si43 1.81 5.50 13.92; Si45 3.78 2.12 13.89; Si46 3.21 4.04 15.16; Si49 7.66 4.35 14.51; Si50 5.73 7.76 14.53; O64 2.21 3.40 16.41; O72 5.91 7.83 16.18; Cl82 4.60 4.86 16.51; H83 4.53 4.84 13.80"}, "notes_on_the_results": {"doubts": ["At the path's start Cl82–H83 parted already. No saddle was located for that, and one may lie higher.", "Another proposed path, which might be lower, came to nothing in DFT. It reacted in another way first."]}, "run_times": ["search for the step's paths with the learned potential PET-MAD and D3(BJ) (83 atoms): 4,450 s on 16 vCPUs (AMD EPYC).", "starts for a second search with the learned potential PET-MAD and D3(BJ) (83 atoms): 261 s on 8 vCPUs (AMD EPYC).", "searches for saddles and their ends with a learned potential, and not DFT (83 atoms): 95 s on one shared H100.", "single points on a second search's paths with the learned potential PET-MAD and D3(BJ) (83 atoms): 75 s on 4 vCPUs (AMD EPYC).", "search for the lowest product with the learned potential PET-MAD and D3(BJ) (83 atoms): 307 s on 16 vCPUs (AMD EPYC).", "first guesses at the step's saddles with the learned potential PET-MAD and D3(BJ) (83 atoms): 210 s on 16 vCPUs (AMD EPYC).", "relaxations with a learned potential, and not DFT (83 atoms): 33 s on one shared H100.", "checks of the proposed structures with the learned potential PET-MAD and D3(BJ) (83 atoms): 14 s on 8 vCPUs (AMD EPYC).", "search for adsorbed complexes with the learned potential PET-MAD and D3(BJ) (83 atoms): 815 s on 16 vCPUs (Intel Xeon).", "single points of a molecule or a capped cluster in HSE06-D3(BJ), ωB97M-V, r²SCAN+rVV10, in a triple-zeta basis, in PySCF, 2 runs (2 to 25 atoms): 6 to 201 s each on 8 vCPUs (AMD EPYC).", "CCSD(T) of a molecule or a capped cluster in a triple-zeta basis, with MP2 in a quadruple-zeta one, in PySCF, 5 runs (25 to 27 atoms): 1,143 to 4,457 s each on 16 vCPUs (AMD EPYC, Intel Xeon).", "CCSD(T) of a molecule or a capped cluster in a triple-zeta basis, with MP2 in a quadruple-zeta one, in PySCF (2 atoms): 8 s on 8 vCPUs (AMD EPYC).", "single points of a molecule or a capped cluster in HSE06-D3(BJ), ωB97M-V, r²SCAN+rVV10, in a triple-zeta basis, in PySCF, 4 runs (27 atoms): 202 to 247 s each on 16 vCPUs (AMD EPYC, Intel Xeon)."]}